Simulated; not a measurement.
{"series": "dissociative adsorption, as the face changes (reaction: AsH₂C(CH₃)₃(g) → AsHC(CH₃)₃* + H*; crystal: Si; cover of the other sites: H)", "what_changes": "the face", "about": "These values are gathered from the members' own records, and the series may have further members that aren't given here. A pair of members is compared in the methods that have both. The methods disagree on it if two put it in opposite orders, each by more than any stated margin, and it's otherwise too close to tell if one is within that margin. Signs are counted likewise. A percentage is null where the mean size is within the margin. Agreement between methods doesn't show that they're right.", "quantities": [{"quantity": "the barrier from the lowest earlier minimum on the surface to the saddle, in eV", "methods_and_checks": [{"for": ["(001)-2×1 with rebonded SB steps, at two neighbouring rebonded atoms at a step's foot (bare Si and bare Si)", "(001)-2×1 with unrebonded SB steps, at two neighbouring atoms of a step's edge (bare Si and bare Si)", "(111), at two neighbouring top atoms (bare Si and bare Si)"], "about": "Plane-wave PAW DFT on slabs in the DFT code, with no zero-point terms. A learned potential proposed the structures, r²SCAN+rVV10 converged them, and any other method is a single point on those. This sort of step missed our check against measurements. Against 3 measured activation energies of hydrides' and HCl's sticking on Si(001) and Ge(001), with zero-point terms added and the lowest of our mechanisms for each, r²SCAN+rVV10 was off by 0.33 eV on average (98% of their mean size), and too low in each. On the same structures the error was 0.26 eV (77%) in HSE06-D3(BJ), 0.21 eV (62%) in rev-vdW-DF2, 0.19 eV (57%) in RPBE. An apparent activation energy of sticking is only a rough measure of the saddle's energy from the gas. RPBE has no dispersion term, so can put a state that dispersion binds, as it does a large adsorbed molecule, far too high. The methods' agreement is therefore also counted without it."}, {"for": ["(001)-2×1, at the two atoms of one dimer (bare Si and bare Si)", "(110), at two bonded surface atoms (bare Si and bare Si)"], "about": "Plane-wave PAW DFT on slabs in the DFT code, with no zero-point terms. A learned potential proposed the structures, r²SCAN+rVV10 converged them, and any other method is a single point on those. This sort of step missed our check against measurements. Against 3 measured activation energies of hydrides' and HCl's sticking on Si(001) and Ge(001), with zero-point terms added and the lowest of our mechanisms for each, r²SCAN+rVV10 was off by 0.33 eV on average (98% of their mean size), and too low in each. On the same structures the error was 0.26 eV (77%) in HSE06-D3(BJ), 0.21 eV (62%) in rev-vdW-DF2, 0.19 eV (57%) in RPBE. An apparent activation energy of sticking is only a rough measure of the saddle's energy from the gas. RPBE has no dispersion term, so can put a state that dispersion binds, as it does a large adsorbed molecule, far too high. The methods' agreement is therefore also counted without it. A value “on a cluster” is a hybrid's on the slab, corrected to the named method on a cluster that is cut from it, and so isn't independent of that hybrid's."}], "members": [{"member": "(001)-2×1 with rebonded SB steps, at two neighbouring rebonded atoms at a step's foot (bare Si and bare Si)", "note": "Its own record lists a doubt.", "r²SCAN+rVV10": 0.07, "HSE06-D3(BJ)": 0.07, "rev-vdW-DF2": 0.08, "RPBE": 0.09}, {"member": "(001)-2×1 with unrebonded SB steps, at two neighbouring atoms of a step's edge (bare Si and bare Si)", "note": "Its own record lists a doubt.", "r²SCAN+rVV10": 0.13, "HSE06-D3(BJ)": 0.12, "rev-vdW-DF2": 0.11, "RPBE": 0.07}, {"member": "(001)-2×1, at the two atoms of one dimer (bare Si and bare Si)", "r²SCAN+rVV10": 0.43, "HSE06-D3(BJ)": 0.49, "rev-vdW-DF2": 0.4, "RPBE": 0.33, "ωB97M-V on a cluster": 0.71}, {"member": "(110), at two bonded surface atoms (bare Si and bare Si)", "r²SCAN+rVV10": 0.53, "CCSD(T) on a cluster": 0.73, "HSE06-D3(BJ)": 0.64, "rev-vdW-DF2": 0.49, "RPBE": 0.42, "ωB97M-V on a cluster": 0.87}, {"member": "(111), at two neighbouring top atoms (bare Si and bare Si)", "r²SCAN+rVV10": 0.05, "HSE06-D3(BJ)": 0.06, "rev-vdW-DF2": 0.05, "RPBE": 0.05}], "agreement": {"margin": 0.03, "all methods but RPBE and ωB97M-V on a cluster and CCSD(T) on a cluster": {"on_each_member's_sign": {"agree": 5, "disagree": 0}, "on_each_pair's_order": {"agree": 8, "disagree": 0, "too_close_to_tell": 2}}, "all methods": {"on_each_member's_sign": {"agree": 5, "disagree": 0}, "on_each_pair's_order": {"agree": 7, "disagree": 0, "too_close_to_tell": 3}}, "HSE06-D3(BJ) against r²SCAN+rVV10": {"on_each_member's_sign": {"agree": 5, "disagree": 0}, "on_each_pair's_order": {"agree": 9, "disagree": 0, "too_close_to_tell": 1}, "mean_difference": 0.034, "mean_absolute_difference_as_percent_of_the_mean_size": 15.7, "mean_absolute_difference_in_changes_between_members_as_percent_of_their_mean_size": 22.7}, "rev-vdW-DF2 against r²SCAN+rVV10": {"on_each_member's_sign": {"agree": 5, "disagree": 0}, "on_each_pair's_order": {"agree": 8, "disagree": 0, "too_close_to_tell": 2}, "mean_difference": -0.016, "mean_absolute_difference_as_percent_of_the_mean_size": 8.3, "mean_absolute_difference_in_changes_between_members_as_percent_of_their_mean_size": 9.8}, "RPBE against r²SCAN+rVV10": {"on_each_member's_sign": {"agree": 5, "disagree": 0}, "on_each_pair's_order": {"agree": 7, "disagree": 0, "too_close_to_tell": 3}, "mean_difference": -0.05, "mean_absolute_difference_as_percent_of_the_mean_size": 24.0, "mean_absolute_difference_in_changes_between_members_as_percent_of_their_mean_size": 27.3}, "ωB97M-V on a cluster against r²SCAN+rVV10": {"on_each_member's_sign": {"agree": 2, "disagree": 0}, "on_each_pair's_order": {"agree": 1, "disagree": 0}, "mean_difference": 0.31, "mean_absolute_difference_as_percent_of_the_mean_size": 64.6, "mean_absolute_difference_in_changes_between_members_as_percent_of_their_mean_size": 60.0}}}, {"quantity": "the largest rise on the whole way from the reactants to the products, any desorption included, in eV", "methods_and_checks": [{"for": ["(001)-2×1 with rebonded SB steps, at two neighbouring rebonded atoms at a step's foot (bare Si and bare Si)", "(001)-2×1 with unrebonded SB steps, at two neighbouring atoms of a step's edge (bare Si and bare Si)", "(111), at two neighbouring top atoms (bare Si and bare Si)"], "about": "Plane-wave PAW DFT on slabs in the DFT code, with no zero-point terms. A learned potential proposed the structures, r²SCAN+rVV10 converged them, and any other method is a single point on those. This sort of step missed our check against measurements. Against 3 measured activation energies of hydrides' and HCl's sticking on Si(001) and Ge(001), with zero-point terms added and the lowest of our mechanisms for each, r²SCAN+rVV10 was off by 0.33 eV on average (98% of their mean size), and too low in each. On the same structures the error was 0.26 eV (77%) in HSE06-D3(BJ), 0.21 eV (62%) in rev-vdW-DF2, 0.19 eV (57%) in RPBE. An apparent activation energy of sticking is only a rough measure of the saddle's energy from the gas. RPBE has no dispersion term, so can put a state that dispersion binds, as it does a large adsorbed molecule, far too high. The methods' agreement is therefore also counted without it."}, {"for": ["(001)-2×1, at the two atoms of one dimer (bare Si and bare Si)", "(110), at two bonded surface atoms (bare Si and bare Si)"], "about": "Plane-wave PAW DFT on slabs in the DFT code, with no zero-point terms. A learned potential proposed the structures, r²SCAN+rVV10 converged them, and any other method is a single point on those. This sort of step missed our check against measurements. Against 3 measured activation energies of hydrides' and HCl's sticking on Si(001) and Ge(001), with zero-point terms added and the lowest of our mechanisms for each, r²SCAN+rVV10 was off by 0.33 eV on average (98% of their mean size), and too low in each. On the same structures the error was 0.26 eV (77%) in HSE06-D3(BJ), 0.21 eV (62%) in rev-vdW-DF2, 0.19 eV (57%) in RPBE. An apparent activation energy of sticking is only a rough measure of the saddle's energy from the gas. RPBE has no dispersion term, so can put a state that dispersion binds, as it does a large adsorbed molecule, far too high. The methods' agreement is therefore also counted without it. A value “on a cluster” is a hybrid's on the slab, corrected to the named method on a cluster that is cut from it, and so isn't independent of that hybrid's."}], "members": [{"member": "(001)-2×1 with rebonded SB steps, at two neighbouring rebonded atoms at a step's foot (bare Si and bare Si)", "note": "Its own record lists a doubt.", "r²SCAN+rVV10": 0.07, "HSE06-D3(BJ)": 0.07, "rev-vdW-DF2": 0.08, "RPBE": 0.09}, {"member": "(001)-2×1 with unrebonded SB steps, at two neighbouring atoms of a step's edge (bare Si and bare Si)", "note": "Its own record lists a doubt.", "r²SCAN+rVV10": 0.13, "HSE06-D3(BJ)": 0.12, "rev-vdW-DF2": 0.11, "RPBE": 0.07}, {"member": "(001)-2×1, at the two atoms of one dimer (bare Si and bare Si)", "r²SCAN+rVV10": 0.43, "HSE06-D3(BJ)": 0.49, "rev-vdW-DF2": 0.4, "RPBE": 0.33, "ωB97M-V on a cluster": 0.71}, {"member": "(110), at two bonded surface atoms (bare Si and bare Si)", "r²SCAN+rVV10": 0.53, "CCSD(T) on a cluster": 0.73, "HSE06-D3(BJ)": 0.64, "rev-vdW-DF2": 0.49, "RPBE": 0.42, "ωB97M-V on a cluster": 0.87}, {"member": "(111), at two neighbouring top atoms (bare Si and bare Si)", "r²SCAN+rVV10": 0.05, "HSE06-D3(BJ)": 0.06, "rev-vdW-DF2": 0.05, "RPBE": 0.05}], "agreement": {"margin": 0.03, "all methods but RPBE and ωB97M-V on a cluster and CCSD(T) on a cluster": {"on_each_member's_sign": {"agree": 5, "disagree": 0}, "on_each_pair's_order": {"agree": 8, "disagree": 0, "too_close_to_tell": 2}}, "all methods": {"on_each_member's_sign": {"agree": 5, "disagree": 0}, "on_each_pair's_order": {"agree": 7, "disagree": 0, "too_close_to_tell": 3}}, "HSE06-D3(BJ) against r²SCAN+rVV10": {"on_each_member's_sign": {"agree": 5, "disagree": 0}, "on_each_pair's_order": {"agree": 9, "disagree": 0, "too_close_to_tell": 1}, "mean_difference": 0.034, "mean_absolute_difference_as_percent_of_the_mean_size": 15.7, "mean_absolute_difference_in_changes_between_members_as_percent_of_their_mean_size": 22.7}, "rev-vdW-DF2 against r²SCAN+rVV10": {"on_each_member's_sign": {"agree": 5, "disagree": 0}, "on_each_pair's_order": {"agree": 8, "disagree": 0, "too_close_to_tell": 2}, "mean_difference": -0.016, "mean_absolute_difference_as_percent_of_the_mean_size": 8.3, "mean_absolute_difference_in_changes_between_members_as_percent_of_their_mean_size": 9.8}, "RPBE against r²SCAN+rVV10": {"on_each_member's_sign": {"agree": 5, "disagree": 0}, "on_each_pair's_order": {"agree": 7, "disagree": 0, "too_close_to_tell": 3}, "mean_difference": -0.05, "mean_absolute_difference_as_percent_of_the_mean_size": 24.0, "mean_absolute_difference_in_changes_between_members_as_percent_of_their_mean_size": 27.3}, "ωB97M-V on a cluster against r²SCAN+rVV10": {"on_each_member's_sign": {"agree": 2, "disagree": 0}, "on_each_pair's_order": {"agree": 1, "disagree": 0}, "mean_difference": 0.31, "mean_absolute_difference_as_percent_of_the_mean_size": 64.6, "mean_absolute_difference_in_changes_between_members_as_percent_of_their_mean_size": 60.0}}}, {"quantity": "the saddle's energy from the gas, in eV", "methods_and_checks": [{"for": ["(001)-2×1 with rebonded SB steps, at two neighbouring rebonded atoms at a step's foot (bare Si and bare Si)", "(001)-2×1 with unrebonded SB steps, at two neighbouring atoms of a step's edge (bare Si and bare Si)", "(111), at two neighbouring top atoms (bare Si and bare Si)"], "about": "Plane-wave PAW DFT on slabs in the DFT code, with no zero-point terms. A learned potential proposed the structures, r²SCAN+rVV10 converged them, and any other method is a single point on those. This sort of step missed our check against measurements. Against 3 measured activation energies of hydrides' and HCl's sticking on Si(001) and Ge(001), with zero-point terms added and the lowest of our mechanisms for each, r²SCAN+rVV10 was off by 0.33 eV on average (98% of their mean size), and too low in each. On the same structures the error was 0.26 eV (77%) in HSE06-D3(BJ), 0.21 eV (62%) in rev-vdW-DF2, 0.19 eV (57%) in RPBE. An apparent activation energy of sticking is only a rough measure of the saddle's energy from the gas. RPBE has no dispersion term, so can put a state that dispersion binds, as it does a large adsorbed molecule, far too high. The methods' agreement is therefore also counted without it."}, {"for": ["(001)-2×1, at the two atoms of one dimer (bare Si and bare Si)", "(110), at two bonded surface atoms (bare Si and bare Si)"], "about": "Plane-wave PAW DFT on slabs in the DFT code, with no zero-point terms. A learned potential proposed the structures, r²SCAN+rVV10 converged them, and any other method is a single point on those. This sort of step missed our check against measurements. Against 3 measured activation energies of hydrides' and HCl's sticking on Si(001) and Ge(001), with zero-point terms added and the lowest of our mechanisms for each, r²SCAN+rVV10 was off by 0.33 eV on average (98% of their mean size), and too low in each. On the same structures the error was 0.26 eV (77%) in HSE06-D3(BJ), 0.21 eV (62%) in rev-vdW-DF2, 0.19 eV (57%) in RPBE. An apparent activation energy of sticking is only a rough measure of the saddle's energy from the gas. RPBE has no dispersion term, so can put a state that dispersion binds, as it does a large adsorbed molecule, far too high. The methods' agreement is therefore also counted without it. A value “on a cluster” is a hybrid's on the slab, corrected to the named method on a cluster that is cut from it, and so isn't independent of that hybrid's."}], "members": [{"member": "(001)-2×1 with rebonded SB steps, at two neighbouring rebonded atoms at a step's foot (bare Si and bare Si)", "note": "Its own record lists a doubt.", "r²SCAN+rVV10": -1.2, "HSE06-D3(BJ)": -1.47, "rev-vdW-DF2": -1.26, "RPBE": -0.36}, {"member": "(001)-2×1 with unrebonded SB steps, at two neighbouring atoms of a step's edge (bare Si and bare Si)", "note": "Its own record lists a doubt.", "r²SCAN+rVV10": -0.96, "HSE06-D3(BJ)": -1.3, "rev-vdW-DF2": -1.03, "RPBE": -0.05}, {"member": "(001)-2×1, at the two atoms of one dimer (bare Si and bare Si)", "r²SCAN+rVV10": -0.85, "HSE06-D3(BJ)": -1.02, "rev-vdW-DF2": -0.74, "RPBE": 0.02, "ωB97M-V on a cluster": -0.64}, {"member": "(110), at two bonded surface atoms (bare Si and bare Si)", "r²SCAN+rVV10": -0.72, "CCSD(T) on a cluster": -0.56, "HSE06-D3(BJ)": -0.85, "rev-vdW-DF2": -0.58, "RPBE": 0.18, "ωB97M-V on a cluster": -0.47}, {"member": "(111), at two neighbouring top atoms (bare Si and bare Si)", "r²SCAN+rVV10": -1.13, "HSE06-D3(BJ)": -1.4, "rev-vdW-DF2": -1.22, "RPBE": -0.38}], "agreement": {"margin": 0.03, "all methods but RPBE and ωB97M-V on a cluster and CCSD(T) on a cluster": {"on_each_member's_sign": {"agree": 5, "disagree": 0}, "on_each_pair's_order": {"agree": 10, "disagree": 0}}, "all methods": {"on_each_member's_sign": {"agree": 3, "disagree": 1, "too_close_to_tell": 1}, "on_each_pair's_order": {"agree": 9, "disagree": 0, "too_close_to_tell": 1}}, "HSE06-D3(BJ) against r²SCAN+rVV10": {"on_each_member's_sign": {"agree": 5, "disagree": 0}, "on_each_pair's_order": {"agree": 10, "disagree": 0}, "mean_difference": -0.236, "mean_absolute_difference_as_percent_of_the_mean_size": 24.3, "mean_absolute_difference_in_changes_between_members_as_percent_of_their_mean_size": 41.9}, "rev-vdW-DF2 against r²SCAN+rVV10": {"on_each_member's_sign": {"agree": 5, "disagree": 0}, "on_each_pair's_order": {"agree": 10, "disagree": 0}, "mean_difference": 0.006, "mean_absolute_difference_as_percent_of_the_mean_size": 9.7, "mean_absolute_difference_in_changes_between_members_as_percent_of_their_mean_size": 51.6}, "RPBE against r²SCAN+rVV10": {"on_each_member's_sign": {"agree": 3, "disagree": 1, "too_close_to_tell": 1}, "on_each_pair's_order": {"agree": 9, "disagree": 0, "too_close_to_tell": 1}, "mean_difference": 0.854, "mean_absolute_difference_as_percent_of_the_mean_size": 87.9, "mean_absolute_difference_in_changes_between_members_as_percent_of_their_mean_size": 30.6}, "ωB97M-V on a cluster against r²SCAN+rVV10": {"on_each_member's_sign": {"agree": 2, "disagree": 0}, "on_each_pair's_order": {"agree": 1, "disagree": 0}, "mean_difference": 0.23, "mean_absolute_difference_as_percent_of_the_mean_size": 29.3, "mean_absolute_difference_in_changes_between_members_as_percent_of_their_mean_size": 30.8}}}, {"quantity": "the adsorption energy, in eV", "methods_and_checks": [{"for": ["(001)-2×1 with rebonded SB steps, at two neighbouring rebonded atoms at a step's foot (bare Si and bare Si)", "(001)-2×1 with unrebonded SB steps, at two neighbouring atoms of a step's edge (bare Si and bare Si)", "(111), at two neighbouring top atoms (bare Si and bare Si)"], "about": "Plane-wave PAW DFT on slabs in the DFT code, with no zero-point terms. A learned potential proposed the structures, r²SCAN+rVV10 converged them, and any other method is a single point on those. This sort of step missed our check against measurements. Against 3 measured activation energies of hydrides' and HCl's sticking on Si(001) and Ge(001), with zero-point terms added and the lowest of our mechanisms for each, r²SCAN+rVV10 was off by 0.33 eV on average (98% of their mean size), and too low in each. On the same structures the error was 0.26 eV (77%) in HSE06-D3(BJ), 0.21 eV (62%) in rev-vdW-DF2, 0.19 eV (57%) in RPBE. An apparent activation energy of sticking is only a rough measure of the saddle's energy from the gas. RPBE has no dispersion term, so can put a state that dispersion binds, as it does a large adsorbed molecule, far too high. The methods' agreement is therefore also counted without it."}, {"for": ["(001)-2×1, at the two atoms of one dimer (bare Si and bare Si)", "(110), at two bonded surface atoms (bare Si and bare Si)"], "about": "Plane-wave PAW DFT on slabs in the DFT code, with no zero-point terms. A learned potential proposed the structures, r²SCAN+rVV10 converged them, and any other method is a single point on those. This sort of step missed our check against measurements. Against 3 measured activation energies of hydrides' and HCl's sticking on Si(001) and Ge(001), with zero-point terms added and the lowest of our mechanisms for each, r²SCAN+rVV10 was off by 0.33 eV on average (98% of their mean size), and too low in each. On the same structures the error was 0.26 eV (77%) in HSE06-D3(BJ), 0.21 eV (62%) in rev-vdW-DF2, 0.19 eV (57%) in RPBE. An apparent activation energy of sticking is only a rough measure of the saddle's energy from the gas. RPBE has no dispersion term, so can put a state that dispersion binds, as it does a large adsorbed molecule, far too high. The methods' agreement is therefore also counted without it. A value “on a cluster” is a hybrid's on the slab, corrected to the named method on a cluster that is cut from it, and so isn't independent of that hybrid's."}], "members": [{"member": "(001)-2×1 with rebonded SB steps, at two neighbouring rebonded atoms at a step's foot (bare Si and bare Si)", "note": "Its own record lists a doubt.", "r²SCAN+rVV10": -1.27, "HSE06-D3(BJ)": -1.55, "rev-vdW-DF2": -1.34, "RPBE": -0.45}, {"member": "(001)-2×1 with unrebonded SB steps, at two neighbouring atoms of a step's edge (bare Si and bare Si)", "note": "Its own record lists a doubt.", "r²SCAN+rVV10": -1.09, "HSE06-D3(BJ)": -1.42, "rev-vdW-DF2": -1.14, "RPBE": -0.12}, {"member": "(001)-2×1, at the two atoms of one dimer (bare Si and bare Si)", "r²SCAN+rVV10": -1.28, "HSE06-D3(BJ)": -1.51, "rev-vdW-DF2": -1.13, "RPBE": -0.32, "ωB97M-V on a cluster": -1.35}, {"member": "(110), at two bonded surface atoms (bare Si and bare Si)", "r²SCAN+rVV10": -1.25, "CCSD(T) on a cluster": -1.28, "HSE06-D3(BJ)": -1.49, "rev-vdW-DF2": -1.08, "RPBE": -0.25, "ωB97M-V on a cluster": -1.34}, {"member": "(111), at two neighbouring top atoms (bare Si and bare Si)", "r²SCAN+rVV10": -1.18, "HSE06-D3(BJ)": -1.46, "rev-vdW-DF2": -1.27, "RPBE": -0.43}], "agreement": {"margin": 0.03, "all methods but RPBE and ωB97M-V on a cluster and CCSD(T) on a cluster": {"on_each_member's_sign": {"agree": 5, "disagree": 0}, "on_each_pair's_order": {"agree": 3, "disagree": 3, "too_close_to_tell": 4}}, "all methods": {"on_each_member's_sign": {"agree": 5, "disagree": 0}, "on_each_pair's_order": {"agree": 2, "disagree": 3, "too_close_to_tell": 5}}, "HSE06-D3(BJ) against r²SCAN+rVV10": {"on_each_member's_sign": {"agree": 5, "disagree": 0}, "on_each_pair's_order": {"agree": 6, "disagree": 0, "too_close_to_tell": 4}, "mean_difference": -0.272, "mean_absolute_difference_as_percent_of_the_mean_size": 22.4, "mean_absolute_difference_in_changes_between_members_as_percent_of_their_mean_size": 51.1}, "rev-vdW-DF2 against r²SCAN+rVV10": {"on_each_member's_sign": {"agree": 5, "disagree": 0}, "on_each_pair's_order": {"agree": 3, "disagree": 3, "too_close_to_tell": 4}, "mean_difference": 0.022, "mean_absolute_difference_as_percent_of_the_mean_size": 8.7, "mean_absolute_difference_in_changes_between_members_as_percent_of_their_mean_size": 157.4}, "RPBE against r²SCAN+rVV10": {"on_each_member's_sign": {"agree": 5, "disagree": 0}, "on_each_pair's_order": {"agree": 4, "disagree": 2, "too_close_to_tell": 4}, "mean_difference": 0.9, "mean_absolute_difference_as_percent_of_the_mean_size": 74.1, "mean_absolute_difference_in_changes_between_members_as_percent_of_their_mean_size": 138.3}, "ωB97M-V on a cluster against r²SCAN+rVV10": {"on_each_member's_sign": {"agree": 2, "disagree": 0}, "on_each_pair's_order": {"agree": 0, "disagree": 0, "too_close_to_tell": 1}, "mean_difference": -0.08, "mean_absolute_difference_as_percent_of_the_mean_size": 6.3, "mean_absolute_difference_in_changes_between_members_as_percent_of_their_mean_size": 66.7}}}, {"quantity": "the reaction energy, in eV", "methods_and_checks": [{"for": ["(001)-2×1 with rebonded SB steps, at two neighbouring rebonded atoms at a step's foot (bare Si and bare Si)", "(001)-2×1 with unrebonded SB steps, at two neighbouring atoms of a step's edge (bare Si and bare Si)", "(111), at two neighbouring top atoms (bare Si and bare Si)"], "about": "Plane-wave PAW DFT on slabs in the DFT code, with no zero-point terms. A learned potential proposed the structures, r²SCAN+rVV10 converged them, and any other method is a single point on those. This sort of step missed our check against measurements. Against 3 measured activation energies of hydrides' and HCl's sticking on Si(001) and Ge(001), with zero-point terms added and the lowest of our mechanisms for each, r²SCAN+rVV10 was off by 0.33 eV on average (98% of their mean size), and too low in each. On the same structures the error was 0.26 eV (77%) in HSE06-D3(BJ), 0.21 eV (62%) in rev-vdW-DF2, 0.19 eV (57%) in RPBE. An apparent activation energy of sticking is only a rough measure of the saddle's energy from the gas. RPBE has no dispersion term, so can put a state that dispersion binds, as it does a large adsorbed molecule, far too high. The methods' agreement is therefore also counted without it."}, {"for": ["(001)-2×1, at the two atoms of one dimer (bare Si and bare Si)", "(110), at two bonded surface atoms (bare Si and bare Si)"], "about": "Plane-wave PAW DFT on slabs in the DFT code, with no zero-point terms. A learned potential proposed the structures, r²SCAN+rVV10 converged them, and any other method is a single point on those. This sort of step missed our check against measurements. Against 3 measured activation energies of hydrides' and HCl's sticking on Si(001) and Ge(001), with zero-point terms added and the lowest of our mechanisms for each, r²SCAN+rVV10 was off by 0.33 eV on average (98% of their mean size), and too low in each. On the same structures the error was 0.26 eV (77%) in HSE06-D3(BJ), 0.21 eV (62%) in rev-vdW-DF2, 0.19 eV (57%) in RPBE. An apparent activation energy of sticking is only a rough measure of the saddle's energy from the gas. RPBE has no dispersion term, so can put a state that dispersion binds, as it does a large adsorbed molecule, far too high. The methods' agreement is therefore also counted without it. A value “on a cluster” is a hybrid's on the slab, corrected to the named method on a cluster that is cut from it, and so isn't independent of that hybrid's."}], "members": [{"member": "(001)-2×1 with rebonded SB steps, at two neighbouring rebonded atoms at a step's foot (bare Si and bare Si)", "note": "Its own record lists a doubt.", "r²SCAN+rVV10": -2.94, "HSE06-D3(BJ)": -3.12, "rev-vdW-DF2": -2.9, "RPBE": -1.97}, {"member": "(001)-2×1 with unrebonded SB steps, at two neighbouring atoms of a step's edge (bare Si and bare Si)", "note": "Its own record lists a doubt.", "r²SCAN+rVV10": -2.6, "HSE06-D3(BJ)": -2.84, "rev-vdW-DF2": -2.6, "RPBE": -1.54}, {"member": "(001)-2×1, at the two atoms of one dimer (bare Si and bare Si)", "r²SCAN+rVV10": -2.75, "HSE06-D3(BJ)": -2.88, "rev-vdW-DF2": -2.52, "RPBE": -1.62, "ωB97M-V on a cluster": -2.84}, {"member": "(110), at two bonded surface atoms (bare Si and bare Si)", "r²SCAN+rVV10": -2.71, "HSE06-D3(BJ)": -2.85, "rev-vdW-DF2": -2.48, "RPBE": -1.64}, {"member": "(111), at two neighbouring top atoms (bare Si and bare Si)", "r²SCAN+rVV10": -2.72, "HSE06-D3(BJ)": -2.9, "rev-vdW-DF2": -2.72, "RPBE": -1.83}], "agreement": {"margin": 0.03, "all methods but RPBE and ωB97M-V on a cluster": {"on_each_member's_sign": {"agree": 5, "disagree": 0}, "on_each_pair's_order": {"agree": 5, "disagree": 2, "too_close_to_tell": 3}}, "all methods": {"on_each_member's_sign": {"agree": 5, "disagree": 0}, "on_each_pair's_order": {"agree": 5, "disagree": 2, "too_close_to_tell": 3}}, "HSE06-D3(BJ) against r²SCAN+rVV10": {"on_each_member's_sign": {"agree": 5, "disagree": 0}, "on_each_pair's_order": {"agree": 6, "disagree": 0, "too_close_to_tell": 4}, "mean_difference": -0.174, "mean_absolute_difference_as_percent_of_the_mean_size": 6.3, "mean_absolute_difference_in_changes_between_members_as_percent_of_their_mean_size": 36.1}, "rev-vdW-DF2 against r²SCAN+rVV10": {"on_each_member's_sign": {"agree": 5, "disagree": 0}, "on_each_pair's_order": {"agree": 6, "disagree": 2, "too_close_to_tell": 2}, "mean_difference": 0.1, "mean_absolute_difference_as_percent_of_the_mean_size": 3.6, "mean_absolute_difference_in_changes_between_members_as_percent_of_their_mean_size": 95.8}, "RPBE against r²SCAN+rVV10": {"on_each_member's_sign": {"agree": 5, "disagree": 0}, "on_each_pair's_order": {"agree": 7, "disagree": 0, "too_close_to_tell": 3}, "mean_difference": 1.02, "mean_absolute_difference_as_percent_of_the_mean_size": 37.3, "mean_absolute_difference_in_changes_between_members_as_percent_of_their_mean_size": 80.6}}}]}